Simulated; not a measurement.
{"formula": "LiLa2CrO6", "space_group": "P-1", "property": "orbital make-up of the electronic states", "method": {"name": "r²SCAN+U (U = 1 eV on Cr), with Löwdin's projections of the states", "program": "our DFT code", "known_error": "In our tests on eleven compounds of Cr to Ni, VASP's U, which acts on other orbitals than our DFT code's, gave the d states 1 to 9 points more of the valence edge, in one made the lowest empty state another band's, and moved the d states' centre up by up to 0.4 eV and the anion's p down by up to 0.6 in the five where those were compared, while another choice of orbitals often changes a share by 10 to 60% of itself."}, "notes": ["Our DFT code projects the states on free atoms' orbitals, made orthogonal by Löwdin's method, and our own script averages over energy, so counts and shares are approximate.", "A shell's centre is the mean energy of the middle 80% of its filled states, over all its element's atoms, and its marks are the means around their 10% and 90% points. Its count includes its share of the bonds, so a formally empty shell has one too.", "What a shell has below the lowest energy that is counted, as in the 2s bands of N, O and F, is left out, so its count can be short.", "Energies are from the valence-band top, and states are counted down to −12 eV. A shell may have gaps between its marks, so its centre is a mean and needn't be a level. Weight in a distant band can pull a mark far out, and the centre too.", "The U lowers the filled states of the shell that it acts on and raises the empty ones, so these figures depend on its size.", "The shares of the highest filled and the lowest empty state are means over any states that are degenerate with them. Those within 0.3 eV can differ, since a flatter band nearby can outweigh that state.", "The rest of the states lies in shells that aren't named, such as most elements' outer s, or in no orbital, as between the atoms. Most metals' empty p shells aren't projected on, so their neighbours' counts and shares take in part of that weight.", "The d shell of La is wide enough to take in part of the neighbours' states, so its weight in the filled states can be too high.", "The f shell of La is empty in the free atom, so its count is mixed in from other states, and its weight in the filled states depends much on the projection.", "The remaining notes are on the crystal's structure and ground state.", "r²SCAN+U can choose the wrong magnetic order, or give one to a crystal that really has none."], "caution": "The crystal's structure or ground state is in some doubt; see the notes after the results.", "structure": {"cell": {"a": 5.785, "b": 5.797, "c": 8.545, "alpha": 101.21, "beta": 97.86, "gamma": 92.23}, "sites": [["Li", "2i", 0.167, 0.1644, 0.4992], ["La", "2i", 0.0354, 0.2964, 0.1504], ["La", "2i", 0.4733, 0.2062, 0.8507], ["Cr", "2i", 0.3207, 0.7071, 0.5585], ["O", "2i", 0.142, 0.9257, 0.6329], ["O", "2i", 0.2442, 0.477, 0.6421], ["O", "2i", 0.2481, 0.4944, 0.9959], ["O", "2i", 0.25, 0.9952, 0.0013], ["O", "2i", 0.2668, 0.6669, 0.3585], ["O", "2i", 0.4048, 0.1757, 0.3555]], "relaxed_in": "r²SCAN+U (U = 1 eV on Cr)", "starting_structure": "a guess, made by putting other elements into another crystal's structure, and relaxing or resizing it with learned potentials"}, "values": {"filled_shells": {"La 5d": {"electrons_per_atom": 1.1, "centre_eV": -3.19, "lower_mark_eV": -5.0, "upper_mark_eV": -2.0}, "La 4f": {"electrons_per_atom": 0.2, "centre_eV": -2.25, "lower_mark_eV": -3.6, "upper_mark_eV": -1.5}, "Cr 3d": {"electrons_per_atom": 3.9, "centre_eV": -4.84, "lower_mark_eV": -5.7, "upper_mark_eV": -1.1}, "O 2p": {"electrons_per_atom": 4.8, "centre_eV": -3.35, "lower_mark_eV": -5.3, "upper_mark_eV": -1.8}}, "shares_within_0.3_eV_of_the_valence_band_top_percent": {"Cr 3d": 47, "O 2p": 46, "La 5d": 2, "La 4f": 1, "the rest": 5}, "shares_within_0.3_eV_of_the_conduction_band_bottom_percent": {"Cr 3d": 56, "O 2p": 35, "La 5d": 3, "La 4f": 1, "the rest": 5}, "shares_of_the_highest_filled_state_percent": {"O 2p": 51, "Cr 3d": 44, "La 5d": 1, "La 4f": 1, "the rest": 3}, "shares_of_the_lowest_empty_state_percent": {"Cr 3d": 57, "O 2p": 32, "La 5d": 4, "La 4f": 1, "the rest": 6}, "other_spins_edge_below_the_valence_band_top_eV": 1.28, "other_spins_edge_above_the_conduction_band_bottom_eV": 0.87, "top_and_bottom_have_opposite_spins": false}, "ground_state": {"method": "r²SCAN+U", "program": "our DFT code", "energy_above_hull_meV_per_atom": 0, "magnetic_order": "ferromagnetic", "kind_of_order_is_decided_in_this_method": false}, "notes_on_the_results": {"notes": ["The remaining notes are on the crystal's structure and ground state.", "The magnetic order is undecided, since the lowest states are too close to rank with confidence.", "The gap depends on the order: in r²SCAN+U and on the same k-points, another state, with opposed spins and no net moment, has a gap that is 0.11 eV wider.", "The electrons with a U may settle in several states, and this is the lowest that a search found in this cell.", "In our tests on oxides of tetravalent or pentavalent Cr, so narrow a gap in r²SCAN with a U was typically a quarter of HSE06's. So it may be several times too narrow, though the only one that we could set against measurement was too wide."]}, "run_times": {"this_property": ["Our DFT code, r²SCAN+U single point with density of states (20 atoms, 100 k-points, 700-point k-mesh for the density of states, spin-polarised): 5.3 min on 16 vCPUs (Intel Xeon)."]}}